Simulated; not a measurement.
{"series": "on α-cristobalite SiO₂(101) with 4.9 single silanols per nm²: first M(C₅H₅)(NMe₂)₃ binds at O–H and loses NMe₂ as HNMe₂; and in this step O₃ enters a C–H bond of the grafted group's NMe₂", "what_changes": "the central atom M", "about": "These values are gathered from the members' own records, and the series may have further members that aren't given here. A pair of members is compared in the methods that have both. The methods disagree on it if two put it in opposite orders, each by more than any stated margin, and it's otherwise too close to tell if one is within that margin. Signs are counted likewise. A percentage is null where the mean size is within the margin. Agreement between methods doesn't show that they're right.", "quantities": [{"quantity": "the barrier from the lowest earlier minimum on the surface to the saddle, in eV"}, {"quantity": "the largest rise on the whole way from the reactants to the products, any desorption included, in eV"}, {"quantity": "the saddle's energy from the gas, in eV"}, {"quantity": "the adsorption energy, in eV", "methods_and_checks": ["Plane-wave PAW DFT on slabs in the DFT code, with no zero-point terms. A learned potential proposed the structures, r²SCAN+rVV10 converged them, and any other method is a single point on those. This sort of step hasn't been checked against measurements. Where 17 of our saddles' energies from the gas were set against experiments, mostly for small molecules on silicon and metals, r²SCAN+rVV10 was off by 0.38 eV on average (70% of their mean size), and too low in 16. On the same structures the error was 0.30 eV (55%) in rev-vdW-DF2, 0.28 eV (51%) in RPBE. RPBE has no dispersion term, so can put a state that dispersion binds, as it does a large adsorbed molecule, far too high. The methods' agreement is therefore also counted without it. A value “on a cluster” is a hybrid's on the slab, corrected to the named method on a cluster that is cut from it, and so isn't independent of that hybrid's."], "members": [{"member": "Hf", "note": "Its own record lists a doubt. In its adsorbed state the surface is already a radical, so the gas has begun to react.", "r²SCAN+rVV10": -1.22, "HSE06-D3(BJ)": -0.78, "rev-vdW-DF2": -0.77, "RPBE": -0.03}, {"member": "Zr", "note": "Its own record lists a doubt. In its adsorbed state the surface is already a radical, so the gas has begun to react.", "r²SCAN+rVV10": -1.12, "HSE06-D3(BJ)": -0.82, "rev-vdW-DF2": -0.83, "RPBE": -0.06}], "agreement": {"margin": 0.03, "all methods but RPBE": {"on_each_member's_sign": {"agree": 2, "disagree": 0}, "on_each_pair's_order": {"agree": 0, "disagree": 1}}, "all methods": {"on_each_member's_sign": {"agree": 1, "disagree": 0, "too_close_to_tell": 1}, "on_each_pair's_order": {"agree": 0, "disagree": 1}}, "HSE06-D3(BJ) against r²SCAN+rVV10": {"on_each_member's_sign": {"agree": 2, "disagree": 0}, "on_each_pair's_order": {"agree": 0, "disagree": 1}, "mean_difference": 0.37, "mean_absolute_difference_as_percent_of_the_mean_size": 31.6, "mean_absolute_difference_in_changes_between_members_as_percent_of_their_mean_size": 140.0}, "rev-vdW-DF2 against r²SCAN+rVV10": {"on_each_member's_sign": {"agree": 2, "disagree": 0}, "on_each_pair's_order": {"agree": 0, "disagree": 1}, "mean_difference": 0.37, "mean_absolute_difference_as_percent_of_the_mean_size": 31.6, "mean_absolute_difference_in_changes_between_members_as_percent_of_their_mean_size": 160.0}, "RPBE against r²SCAN+rVV10": {"on_each_member's_sign": {"agree": 1, "disagree": 0, "too_close_to_tell": 1}, "on_each_pair's_order": {"agree": 0, "disagree": 0, "too_close_to_tell": 1}, "mean_difference": 1.12, "mean_absolute_difference_as_percent_of_the_mean_size": 96.2, "mean_absolute_difference_in_changes_between_members_as_percent_of_their_mean_size": 130.0}}}, {"quantity": "the reaction energy, in eV", "methods_and_checks": ["Plane-wave PAW DFT on slabs in the DFT code, with no zero-point terms. A learned potential proposed the structures, r²SCAN+rVV10 converged them, and any other method is a single point on those. This sort of step hasn't been checked against measurements. Where 17 of our saddles' energies from the gas were set against experiments, mostly for small molecules on silicon and metals, r²SCAN+rVV10 was off by 0.38 eV on average (70% of their mean size), and too low in 16. On the same structures the error was 0.30 eV (55%) in rev-vdW-DF2, 0.28 eV (51%) in RPBE. RPBE has no dispersion term, so can put a state that dispersion binds, as it does a large adsorbed molecule, far too high. The methods' agreement is therefore also counted without it. A value “on a cluster” is a hybrid's on the slab, corrected to the named method on a cluster that is cut from it, and so isn't independent of that hybrid's."], "members": [{"member": "Hf", "note": "Its own record lists a doubt.", "r²SCAN+rVV10": -2.72, "HSE06-D3(BJ)": -2.71, "rev-vdW-DF2": -2.4, "RPBE": -1.63}, {"member": "Zr", "note": "Its own record lists a doubt.", "r²SCAN+rVV10": -2.71, "HSE06-D3(BJ)": -2.69, "rev-vdW-DF2": -2.38, "RPBE": -1.6}], "agreement": {"margin": 0.03, "all methods but RPBE": {"on_each_member's_sign": {"agree": 2, "disagree": 0}, "on_each_pair's_order": {"agree": 0, "disagree": 0, "too_close_to_tell": 1}}, "all methods": {"on_each_member's_sign": {"agree": 2, "disagree": 0}, "on_each_pair's_order": {"agree": 0, "disagree": 0, "too_close_to_tell": 1}}, "HSE06-D3(BJ) against r²SCAN+rVV10": {"on_each_member's_sign": {"agree": 2, "disagree": 0}, "on_each_pair's_order": {"agree": 0, "disagree": 0, "too_close_to_tell": 1}, "mean_difference": 0.015, "mean_absolute_difference_as_percent_of_the_mean_size": 0.6, "mean_absolute_difference_in_changes_between_members_as_percent_of_their_mean_size": null}, "rev-vdW-DF2 against r²SCAN+rVV10": {"on_each_member's_sign": {"agree": 2, "disagree": 0}, "on_each_pair's_order": {"agree": 0, "disagree": 0, "too_close_to_tell": 1}, "mean_difference": 0.325, "mean_absolute_difference_as_percent_of_the_mean_size": 12.0, "mean_absolute_difference_in_changes_between_members_as_percent_of_their_mean_size": null}, "RPBE against r²SCAN+rVV10": {"on_each_member's_sign": {"agree": 2, "disagree": 0}, "on_each_pair's_order": {"agree": 0, "disagree": 0, "too_close_to_tell": 1}, "mean_difference": 1.1, "mean_absolute_difference_as_percent_of_the_mean_size": 40.5, "mean_absolute_difference_in_changes_between_members_as_percent_of_their_mean_size": null}}}]}